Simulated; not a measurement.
{"material": "Co(0001) on CaF₂(111) (fluorite structure)", "family": "metal films on oxides and halides", "design": {"metal": "Co(0001)", "substrate": "CaF2(111)"}, "interface": "Co(0001) on CaF₂(111) (fluorite structure)", "metal_structure": "hcp", "model": "A clean film on a clean face, at 0 K. It is strained to a common cell with at least six of its atoms to a layer, and never to a smaller one or a multiple of that, even where the two lattices match, so it usually meets the face at many different sites. The work of adhesion is the work to part them, or twice the metal's surface energy if that is less. The contact angle follows from it by the Young–Dupré equation.", "method": "r²SCAN+rVV10 with PAW at 450 eV, in the DFT code. The learned potential PET-MAD searched for the face's reconstruction and the film's placing, and DFT relaxed the lowest that it found, with the ceramic's lower half held and the film's outer layers rigid. There is no dipole correction. Each material's crystal and surface energy, and an insulator's band edges, were calculated once beforehand, and aren't among this design's timed runs.", "check_against_measurements": {"summary": "The work of adhesion was compared with published wetting, mostly read at second hand (Harding 1970, Ogino 1973, Li 1992, Gladkikh 2015, and others). Nearly all is of liquid drops, whose works were divided by 0.78, the median ratio of the liquids' measured tensions to the calculated surface energies. On 46 pairs, changes were 0.73 J/m² off, against 0.84 for predicting none, but changes of substrate alone were no better than predicting none, and Fe, Co and Ni on silica came out about 1 J/m² too low. So the least change is supported only for a change of metal. A single contact angle, fitted to all pairs, does better, at 0.60. Pairs that reacted in the laboratory were left out, though some are allowed here, such as Ti on MgO. The angle was not scored, and the height and the barrier are unchecked. Three pairs that were found later, on Y₂O₃ and BaTiO₃, were missed by 0.4 to 0.6 J/m², and leave those figures nearly as they are. Only 16 of the listed crystals were compared, so the rest are unchecked, as are films of Sb, Bi and compounds.", "properties": {"work of adhesion": {"bar": "missed, with an error in a change of 0.73 J/m² where at most 0.45 was allowed, and 73% of signs right where 80% were needed", "least_change_taken_as_resolved": "0.8 J/m²"}}, "failed": {"a work of adhesion's change between two substrates": "an error in a change of 0.68 J/m², against a bar of 0.45 and 0.60 for predicting no change"}}, "warnings": ["The pair was screened for reactions by a potential with no spin, which can miss this metal's."], "work_of_adhesion_J_per_m2": 0.49, "work_to_part_J_per_m2": 0.49, "work_to_part_before_sides_relax_J_per_m2": 0.57, "work_to_part_by_PET_MAD_J_per_m2": 0.52, "contact_angle_degrees": 144, "metal_surface_energy_J_per_m2": 2.55, "ceramic_surface_energy_mean_of_both_faces_J_per_m2": 0.6, "first_layer_above_highest_ceramic_atom_angstrom": 2.37, "first_layer_to_nearest_ceramic_atom": {"Co–F": {"least_angstrom": 2.38, "mean_angstrom": 2.78}, "Co–Ca": {"least_angstrom": 3.32, "mean_angstrom": 3.47}}, "area_angstrom2": 38.1, "film_principal_strains": [0.0173, 0.0173], "angle_as_laid_between_film_shortest_in_plane_bond_and_face_shortest_repeat_degrees": 10.9, "k_mesh": [5, 5, 1], "electron_barrier_with_HSE06_edges_eV": 3.74, "ceramic_HSE06_gap_on_its_mesh_eV": 9.53, "barrier_range_over_the_middle_atoms_eV": 0.1, "barrier_definition": "The bulk's HSE06 conduction edge, lined up on the electrostatic potential at the slab's middle atoms, less the slab's r²SCAN+rVV10 Fermi level. The range is the span of those atoms' line-ups. That span is between single sites of a thin, relaxed slab, and isn't the mean's error. In 101 test designs the innermost atoms alone moved the mean by at most about 0.25 eV.", "bulk_HSE06_and_r2SCAN_edges_seconds_on_16_CPUs": 4, "structure_relaxed_by_PET_MAD": {"cell_angstrom": [[5.745, 3.317, 0.0], [-5.745, 3.317, 0.0], [0.0, 0.0, 26.915]], "elements": ["F", "F", "F", "Ca", "Ca", "Ca", "F", "F", "F", "F", "F", "F", "Ca", "Ca", "Ca", "F", "F", "F", "F", "F", "F", "Ca", "Ca", "Ca", "F", "F", "F", "Co", "Co", "Co", "Co", "Co", "Co", "Co", "Co", "Co", "Co", "Co", "Co", "Co", "Co", "Co", "Co", "Co", "Co", "Co", "Co", "Co", "Co", "Co", "Co", "Co", "Co", "Co", "Co"], "positions_angstrom": [[-3.825, 2.212, 5.5], [-1.91, 5.528, 5.5], [0.004, 2.212, 5.5], [0.001, 4.42, 6.313], [-3.828, 4.42, 6.313], [3.831, 4.42, 6.313], [-1.912, 3.316, 7.116], [-5.742, 3.316, 7.116], [1.917, 3.316, 7.116], [0.001, 4.422, 8.659], [-3.829, 4.422, 8.659], [-1.914, 1.105, 8.659], [-1.915, 3.317, 9.454], [0.0, 0.0, 9.454], [1.915, 3.317, 9.454], [-3.813, 2.198, 10.31], [3.811, 2.208, 10.311], [0.009, 2.237, 10.311], [-1.912, 3.321, 11.899], [0.002, 6.64, 11.82], [1.923, 3.324, 11.93], [1.92, 5.53, 12.633], [3.828, 2.216, 12.635], [0.008, 2.224, 12.633], [-0.03, 4.548, 13.474], [-3.91, 4.34, 13.474], [3.962, 4.403, 13.483], [1.424, 7.197, 15.506], [4.586, 4.301, 15.506], [3.841, 6.666, 15.658], [8.76, 5.735, 15.704], [6.325, 6.19, 15.702], [5.514, 8.494, 15.509], [2.186, 4.756, 15.704], [2.448, 6.23, 17.485], [0.008, 6.666, 17.363], [4.915, 5.681, 17.485], [4.155, 8.09, 17.487], [7.383, 5.222, 17.514], [6.558, 7.637, 17.515], [3.319, 3.827, 17.516], [1.378, 7.142, 19.412], [4.661, 4.3, 19.412], [3.84, 6.669, 19.412], [8.764, 5.721, 19.412], [6.302, 6.195, 19.412], [5.482, 8.564, 19.412], [2.199, 4.773, 19.412], [2.473, 6.195, 21.415], [0.011, 6.669, 21.415], [4.935, 5.721, 21.415], [4.114, 8.09, 21.415], [7.397, 5.247, 21.415], [6.576, 7.616, 21.415], [3.293, 3.826, 21.415]]}, "structure_relaxed_by_DFT": {"cell_angstrom": [[5.745, 3.317, 0.0], [-5.745, 3.317, 0.0], [0.0, 0.0, 26.915]], "elements": ["F", "F", "F", "Ca", "Ca", "Ca", "F", "F", "F", "F", "F", "F", "Ca", "Ca", "Ca", "F", "F", "F", "F", "F", "F", "Ca", "Ca", "Ca", "F", "F", "F", "Co", "Co", "Co", "Co", "Co", "Co", "Co", "Co", "Co", "Co", "Co", "Co", "Co", "Co", "Co", "Co", "Co", "Co", "Co", "Co", "Co", "Co", "Co", "Co", "Co", "Co", "Co", "Co"], "positions_angstrom": [[-3.825, 2.212, 5.5], [-1.91, 5.528, 5.5], [0.004, 2.212, 5.5], [0.001, 4.42, 6.313], [-3.828, 4.42, 6.313], [3.831, 4.42, 6.313], [-1.912, 3.316, 7.116], [-5.742, 3.316, 7.116], [1.917, 3.316, 7.116], [0.001, 4.422, 8.659], [-3.829, 4.422, 8.659], [-1.914, 1.105, 8.659], [-1.915, 3.317, 9.454], [0.0, 0.0, 9.454], [1.915, 3.317, 9.454], [-3.826, 2.207, 10.246], [3.825, 2.21, 10.246], [0.002, 2.218, 10.246], [-1.916, 3.318, 11.8], [0.0, 6.636, 11.774], [1.919, 3.316, 11.81], [1.914, 5.529, 12.573], [3.834, 2.213, 12.574], [0.001, 2.213, 12.574], [-0.01, 4.461, 13.341], [-3.859, 4.391, 13.35], [3.873, 4.417, 13.351], [1.408, 7.165, 15.615], [4.625, 4.31, 15.621], [3.84, 6.668, 15.77], [8.764, 5.723, 15.796], [6.304, 6.196, 15.792], [5.487, 8.526, 15.628], [2.198, 4.77, 15.796], [2.452, 6.218, 17.634], [0.011, 6.669, 17.535], [4.924, 5.692, 17.633], [4.142, 8.095, 17.636], [7.391, 5.229, 17.639], [6.564, 7.628, 17.642], [3.311, 3.83, 17.642], [1.379, 7.142, 19.661], [4.661, 4.299, 19.661], [3.841, 6.668, 19.661], [8.765, 5.721, 19.661], [6.303, 6.195, 19.661], [5.482, 8.564, 19.661], [2.199, 4.773, 19.661], [2.473, 6.195, 21.665], [0.011, 6.668, 21.665], [4.935, 5.721, 21.665], [4.114, 8.09, 21.665], [7.397, 5.247, 21.665], [6.576, 7.616, 21.665], [3.294, 3.826, 21.665]]}, "run_times": ["search of a film's placings with PET-MAD (55 atoms): 47 s on 16 vCPUs (AMD EPYC).", "r²SCAN+rVV10 relaxation of a slab, 5 runs (27 to 55 atoms): 33 to 493 s each on 16 vCPUs (AMD EPYC, Intel Xeon).", "r²SCAN+rVV10 levels of a slab (55 atoms): 122 s on 16 vCPUs (Intel Xeon)."]}